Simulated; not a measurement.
{"formula": "Fe3Ni6Ga", "space_group": "P2_1/m", "property": "plasma frequency and Fermi velocity", "method": {"name": "r²SCAN", "program": "The DFT code and BoltzTraP2 26.3.1", "known_error": "In our tests on 28 metals, its plasma frequencies missed the measured ones by 13% in the median and were mostly too high, most of all in the magnets Fe and FeSn, at 1.7 and 2.6 times the measured."}, "notes": ["BoltzTraP2 interpolated the bands from 14102 irreducible k-points. The sums over the Fermi surface are at 300 K, without spin–orbit coupling. The plasma frequency is Drude's, unscreened. All electrons are taken to have one mean free path λ, which isn't calculated. Correlations that make electrons heavier are left out.", "These are the figures of the magnetic order that is given, and can change much with that order.", "The remaining notes are on the crystal's structure and ground state.", "r²SCAN puts the magnetic metals Cr, Fe and Co too low in energy beside many of their compounds, so one that has been made can seem unstable, most of all where that element is among its competing phases.", "r²SCAN can give a metal moments that are too large, or that the real one lacks, and can choose the wrong order."], "values": {"plasma_frequency_eV": 4.71, "rms_fermi_velocity_1e5_m_per_s": 4.06, "resistivity_times_mean_free_path_1e-16_ohm_m2": 12.8, "lowest_plasma_frequency_eV": 4.46, "highest_plasma_frequency_eV": 4.9, "resistivity_times_mean_free_path_along_best_axis_1e-16_ohm_m2": 9.44, "resistivity_times_mean_free_path_along_worst_axis_1e-16_ohm_m2": 15.7, "spin_polarisation_of_current_percent": 80}, "structure": {"cell": {"a": 7.857, "b": 3.57, "c": 7.989, "beta": 91.13}, "sites": [["Fe", "2e", 0.0545, 0.25, 0.401], ["Fe", "2e", 0.2491, 0.25, -0.0002], ["Fe", "2e", 0.8481, 0.25, 0.7943], ["Ni", "2e", 0.1446, 0.25, 0.7032], ["Ni", "2e", 0.3566, 0.25, 0.3016], ["Ni", "2e", 0.5507, 0.25, 0.9028], ["Ni", "2e", 0.6571, 0.25, 0.1884], ["Ni", "2e", 0.747, 0.25, 0.4936], ["Ni", "2e", 0.9513, 0.25, 0.0997], ["Ga", "2e", 0.4421, 0.25, 0.6152]], "relaxed_in": "r²SCAN", "starting_structure": "a calculated one from the Alexandria database"}, "ground_state": {"method": "r²SCAN", "program": "dft", "energy_above_hull_meV_per_atom": 27, "magnetic_order": "ferromagnetic"}, "notes_on_the_results": {"notes": ["The plasma frequency is 4.90 eV along b, 4.76 at 4° from [101] and 4.46 at 3° from [10−1], with a root mean square of 4.71.", "The resistivity times λ is 9.44 × 10⁻¹⁶ Ω m² along b, 15.4 at 10° from [101] and 15.7 at 10° from [10−1], with a harmonic mean of 12.8.", "The mean plasma frequency is 4.47 eV for the majority spin and 1.49 eV for the minority spin, which add in squares. In these sums the two spins have 0.15 and 0.43 states per eV and atom, with root-mean-square velocities of 7.63 and 1.49 × 10⁵ m/s. With one relaxation time, the current's spin polarisation is 80%, in favour of the majority spin."]}, "run_times": {"this_property": ["r²SCAN single point with band energies, 116 runs (20 atoms, 400 k-points, spin-polarised): from 51 s (bands at 125 k-points) to 3.9 min (bands at 206 k-points) on 16 vCPUs, summing to 4.3 h.", "BoltzTraP2, band interpolation and Boltzmann transport, 4 runs (20 atoms): from 12 s (25 bands, 96 irreducible k-points) to 40 s (26 bands, 1,850 irreducible k-points) on 4 vCPUs, summing to 92 s.", "BoltzTraP2, band interpolation and Boltzmann transport, 2 runs (20 atoms, 26 bands): 93 s (5,051 irreducible k-points) and 12 min (14,102 irreducible k-points) on 32 vCPUs.", "Together these used 76 vCPU-hours."]}}